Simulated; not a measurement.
{"formula": "Bi2(SO4)3", "space_group": "R-3", "property": "Seebeck coefficient against doping and temperature", "of": {"carriers": "holes"}, "method": {"name": "Boltzmann equation at a constant relaxation time, on HSE06's bands with spin–orbit coupling, as our own script fitted them to its levels and r²SCAN's", "program": "The DFT code and BoltzTraP2 26.3.1", "known_error": "In our only tests with gaps over 1 eV in r²SCAN, on three oxides and TiCoSb, whose gaps reach 2.2 eV, it fell short of all 14 measured coefficients, typically by a third. Our checks add no k-points between the lines that a note describes, so a value can occasionally be off by several times what they show, above all where many bands cross near an edge, as in a supercell."}, "notes": ["Each mass is that of one parabolic band with as many holes and the same conductivity or Seebeck coefficient.", "The values without an axis are for grains of all orientations side by side.", "While one sign of carrier conducts, the coefficient depends on how the relaxation time changes with energy, and not on its length. The second set of values has scattering in proportion to the density of states, which in doped crystals missed measurements by more, nearly always falling short, and sometimes had the wrong sign.", "Doping only moves the Fermi level in the static crystal's bands, which is crude at 10²¹ per cm³. Phonon drag and polarons are left out, and whether the crystal can be so doped or so heated isn't calculated.", "The remaining notes are on the crystal's structure and ground state.", "With spin–orbit coupling a gap in r²SCAN is usually too narrow, so it needn't be nearer the real one than the gap without."], "caution": "Some of these results are doubtful; see the notes after them.", "values": {"net_doping_per_cm3": [1e+18, 1e+19, 1e+20, 1e+21], "seebeck_coefficient_microvolt_per_K": {"300 K": [787, 589, 390, 185], "600 K": [811, 613, 414, 211], "900 K": [835, 637, 438, 238]}, "seebeck_coefficient_with_scattering_by_density_of_states_microvolt_per_K": {"300 K": [825, 626, 428, 229], "600 K": [862, 664, 465, 264], "900 K": [900, 702, 503, 304]}, "seebeck_coefficient_by_axis_microvolt_per_K": {"a": {"300 K": [787, 588, 389, 184], "600 K": [808, 609, 410, 207], "900 K": [830, 632, 433, 232]}, "c": {"300 K": [794, 596, 398, 200], "600 K": [853, 655, 456, 258], "900 K": [884, 686, 487, 288]}}, "conductivity_over_relaxation_time_1e18_per_ohm_m_s": {"300 K": [0.0028, 0.028, 0.28, 2.7], "600 K": [0.0022, 0.022, 0.22, 2.1], "900 K": [0.0019, 0.019, 0.19, 1.8]}, "conductivity_over_relaxation_time_by_axis_1e18_per_ohm_m_s": {"a": {"300 K": [0.0039, 0.039, 0.39, 3.7], "600 K": [0.003, 0.03, 0.3, 2.9], "900 K": [0.0026, 0.026, 0.26, 2.5]}, "c": {"300 K": [0.00054, 0.0054, 0.054, 0.52], "600 K": [0.00053, 0.0053, 0.053, 0.53], "900 K": [0.00057, 0.0057, 0.057, 0.58]}}, "fermi_level_below_the_valence_band_top_eV": {"300 K": [-0.19, -0.13, -0.07, 0.0], "600 K": [-0.41, -0.29, -0.17, -0.04], "900 K": [-0.64, -0.46, -0.28, -0.09]}, "conductivity_mass_in_electron_masses": {"300 K": [10, 10, 10, 11], "600 K": [13, 13, 13, 13], "900 K": [15, 15, 15, 15]}, "seebeck_mass_in_electron_masses": {"300 K": [9.7, 9.7, 9.6, 8.4], "600 K": [5.9, 5.8, 5.8, 5.3], "900 K": [4.7, 4.7, 4.7, 4.4]}, "highest_power_factor_over_relaxation_time_1e10_W_per_m_K2_s": {"300 K": 9.1, "600 K": 9.3, "900 K": 10}, "doping_at_that_power_factor_per_cm3": {"300 K": 9e+20, "600 K": 1e+21, "900 K": 1e+21}, "seebeck_coefficient_at_that_power_factor_microvolt_per_K": {"300 K": 192, "600 K": 211, "900 K": 238}, "gap_of_these_bands_eV": 4.66}, "structure": {"cell": {"a": 9.114, "c": 24.011}, "sites": [["Bi", "6c", 0, 0, 0.1417], ["Bi", "6c", 0, 0, 0.3501], ["S", "18f", 0.0068, 0.2849, 0.7489], ["O", "18f", 0.006, 0.787, 0.1949], ["O", "18f", 0.0263, 0.2213, 0.0848], ["O", "18f", 0.0662, 0.4971, 0.0619], ["O", "18f", 0.091, 0.2215, 0.7105]], "relaxed_in": "r²SCAN", "starting_structure": "a calculated one from the Alexandria database"}, "ground_state": {"method": "r²SCAN", "program": "dft", "energy_above_hull_meV_per_atom": 25, "magnetic_order": "none"}, "notes_on_the_results": {"notes": ["The holes are so heavy that they may hop rather than move in bands, which the calculation assumes.", "The bands are r²SCAN's, corrected by a fit to HSE06's own levels at 34 k-points. Near the edges the fit misses a point that is left out of it by about 2 meV, on average.", "The bands have a gap of 4.66 eV, against a gap of 3.77 eV in r²SCAN with spin–orbit coupling.", "Within 0.3 eV of their top, the valence bands have maxima at the zone-boundary point k = (0, 0, 1.5) (one valley), at Γ (one valley, 0.03 eV lower), at a point near k = (0.25, 0.31, 0.81) (2 valleys, 0.17 eV lower) and at a point near k = (0.29, 0.42, 0.5) (2 valleys, 0.21 eV lower). Here k is in the reciprocal axes of the conventional cell. Valleys with a barrier of under 15 meV between them count as one. Where two bands cross, the interpolation can make the crossing look like a valley.", "The sums count the calculated bands' states within 1.2 eV of the band edges, with BoltzTraP2's limit on the Fermi function's argument (fd._FD_XMAX) set to 60. For the second set, our script finds the mean squared velocity at each energy in bins of 0.005 meV, on up to eight randomly shifted k-meshes.", "BoltzTraP2 interpolated the bands from 162 k-points that symmetry leaves distinct, and misses further points near the edges by about 1 meV. The crystal's lattice planes lie up to 8.0 Å apart, so each k-point near a band edge was put on a line of 16 across the zone, at right angles to those planes. As a check, the sums were repeated with lines of half as many, and with a Fourier series that is smoother from one line to the next, each time with other random shifts. That changes the given tables of Seebeck coefficients and conductivities by 3% or less, with a coefficient's size taken as at least 86 μV/K and at most 500.", "The highest power factor is sought among the dopings of 10¹⁷ to 10²¹ per cm³ that give the coefficient the carriers' own sign, and leave the Fermi level within 0.5 eV of the gap. At 600 and 900 K it is still rising at one of those limits.", "The remaining notes are on the crystal's structure and ground state.", "The crystal lies 25 meV per atom above another structure of this formula, one from the Materials Project in space group C2/c.", "Without spin–orbit coupling, a wide gap in r²SCAN of an oxide of Bi is typically within about 10% of the measured edge of absorption."]}, "run_times": {"this_property": ["r²SCAN+SOC single point with band energies, 4 runs (34 atoms, 16 k-points): from 30 s (bands at 14 k-points) to 64 s (bands at 53 k-points) on 16 vCPUs, summing to 2.9 min.", "Gaussian-process model of a hybrid's correction to the bands, 3 runs: 2 s each on 4 vCPUs (AMD EPYC), summing to 6 s.", "HSE06+SOC single point with band energies, 5 runs (34 atoms, 2×2×2 k-mesh, bands at 6 k-points, light settings): 3.1 to 5.7 min each on 32 vCPUs (Intel Xeon), summing to 23 min.", "r²SCAN+SOC single point with band energies, 2 runs (34 atoms, 16 k-points): 1.7 min (bands at 57 k-points) and 3.1 min (bands at 58 k-points) on 16 vCPUs (Intel Xeon).", "BoltzTraP2, band interpolation and Boltzmann transport, 3 runs (34 atoms, 22 bands): from 25 s to 28 s (both of those: 162 irreducible k-points) on 4 vCPUs (AMD EPYC), summing to 80 s.", "BoltzTraP2, band interpolation and search for valleys (34 atoms, 22 bands, 53 irreducible k-points): 3 s on 4 vCPUs (AMD EPYC).", "Together these used 14 vCPU-hours."]}}